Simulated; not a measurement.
{"formula": "LiPaTiS4", "space_group": "Imma", "property": "magnetic ground state among collinear orders", "method": {"name": "r²SCAN", "program": "dft", "known_error": "On compounds of Ce, Yb and the actinides in our tests, it told rightly whether a magnet has a net moment or is an antiferromagnet in 29 of 41, and gave moments to 30 of 43 that have no magnetic order. Its competing phases and elements may have used any of our builds. Put on one zero, their energies agreed within 0.13 meV per atom in nine of ten, but about one magnetic run in fifty ended in another state."}, "notes": ["The moments are spins alone, and a site's is that within a sphere whose radius is about 0.4 of its atom's shortest bond.", "The values with spin–orbit coupling rest on a further run, with no atom moved and the spins started along c. All the others leave it out.", "The polarisation is averaged over about 0.1 eV.", "Few compounds of Pa have been made, so a missing competing phase is likelier than usual.", "A partly filled 5f shell has several states in r²SCAN, and a calculation can end in one that is up to 0.1 eV per atom above the lowest, with another gap and another ranking of the magnetic orders.", "The moments on protactinium are the spins alone, without the orbital moment, which opposes the spin and is usually as large or larger. The real moments on protactinium, and their order, may be quite different, or they may vanish.", "Without a U, r²SCAN can turn an insulating sulfide or selenide with moments into a metal, as r²SCAN did GaV₄S₈ in our tests, though most such metals had no gap in HSE06 either.", "r²SCAN can give a metal moments that are too large, or that the real one lacks, and can choose the wrong order."], "caution": "Some of these results are doubtful; see the notes after them.", "values": {"magnetic_order": "ferromagnetic", "kind_of_order_is_decided_in_this_method": true, "net_moment_μB_per_formula_unit": 2.0, "magnetisation_T": 0.15, "site_moments_μB": {"Pa": 0.53, "Ti": 1.01}, "spin_polarisation_at_fermi_level_percent": 100, "whole_band_gap_of_the_insulating_spin_eV": 2.37, "with_spin_orbit": {"sizes_of_spin_moments_μB": {"Pa": 0.47, "Ti": 1.02}, "net_spin_moment_μB_per_formula_unit": 1.94}, "without_it_on_the_same_k_points": {"sizes_of_spin_moments_μB": {"Pa": 0.54, "Ti": 1.01}, "net_spin_moment_μB_per_formula_unit": 2.0}, "list_of_orders": [{"order": "parallel spins", "energy_meV_per_magnetic_atom": 0}, {"order": "spins opposed in all of the Ti–Ti pairs at 3.64 Å and all at 6.57 Å (no moment on Pa)", "energy_meV_per_magnetic_atom": 6.3}, {"order": "spins opposed in half of the Ti–Ti pairs at 3.64 Å, none of the Pa–Pa pairs at 4.04 Å and half of the Ti–Ti pairs at 6.57 Å (0.3 μB on Pa)", "energy_meV_per_magnetic_atom": 18.7}]}, "structure": {"cell": {"a": 7.276, "b": 8.09, "c": 10.363}, "sites": [["Li", "4e", 0, 0.25, 0.647], ["Pa", "4a", 0, 0, 0], ["Ti", "4c", 0.25, 0.25, 0.25], ["S", "8h", 0, 0.0326, 0.2552], ["S", "8i", 0.2441, 0.25, 0.0042]], "relaxed_in": "r²SCAN", "starting_structure": "a calculated one from the Alexandria database"}, "ground_state": {"method": "r²SCAN", "program": "dft", "energy_above_hull_meV_per_atom": 41}, "notes_on_the_results": {"notes": ["By their coarse meshes of k-points, the list's energies can be several meV off.", "This is the lowest state found from 11 collinear starts. The list's distances and energies, per Pa or Ti atom, are from rougher runs with fewer k-points, on the structure relaxed from parallel spins. With the two compared states relaxed and with the full k-points, the best other state lies 5.6 meV per Pa or Ti atom higher. The list leaves out further states, from +18.8 up.", "It is a half-metal, with its gap in the minority spin. r²SCAN puts the filled 5f levels of protactinium too high and the empty ones too low, which can close a gap, and then makes its magnetic order and spin polarisation unreliable."]}}